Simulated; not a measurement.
{"formula": "La2AsS", "space_group": "P4/mmm", "property": "electric field gradients and quadrupole couplings", "method": {"name": "r²SCAN+rVV10", "program": "dft", "known_error": "In our tests on 74 crystals, 83 quadrupole couplings of various elements lay typically 10% from the measured ones, and within 25% four times in five, though small ones can be far off."}, "notes": ["The gradients are for atoms at rest. Vzz is the tensor's principal value of largest size. A coupling is the size of eQVzz/h, for the isotope's tabulated quadrupole moment Q (Stone, IAEA, INDC(NDS)-0833, 2021). A site's number counts its element's sites in the structure's order."], "caution": "Some of these results are doubtful; see the notes after them.", "structure": {"cell": {"a": 4.265, "c": 6.019}, "sites": [["La", "1a", 0, 0, 0], ["La", "1d", 0.5, 0.5, 0.5], ["As", "1b", 0, 0, 0.5], ["S", "1c", 0.5, 0.5, 0]], "relaxed_in": "r²SCAN+rVV10", "starting_structure": "a calculated one from the Alexandria database"}, "values": {"sites": {"La1": {"Vzz_1e21_V_per_m2": -9.3, "asymmetry": 0.0, "isotope": "139La", "quadrupole_coupling_size_MHz": 46.3, "highest_NQR_line_MHz": 9.93}, "La2": {"Vzz_1e21_V_per_m2": 8.68, "asymmetry": 0.0, "isotope": "139La", "quadrupole_coupling_size_MHz": 43.3, "highest_NQR_line_MHz": 9.27}, "As": {"Vzz_1e21_V_per_m2": 0.69, "asymmetry": 0.0, "Vzz_axis": "along c (towards a neighbouring La)", "isotope": "75As", "quadrupole_coupling_size_MHz": 5.15, "highest_NQR_line_MHz": 2.58}, "S": {"Vzz_1e21_V_per_m2": -0.72, "asymmetry": 0.0, "isotope": "33S", "quadrupole_coupling_size_MHz": 1.2, "highest_NQR_line_MHz": 0.6}}}, "ground_state": {"method": "r²SCAN+rVV10", "program": "dft", "energy_above_hull_meV_per_atom": 4, "magnetic_order": "none"}, "notes_on_the_results": {"notes": ["At As, a coarser mesh of k-points changes the gradient by 6%.", "By Löwdin's projections, As's p orbital along the axis of Vzz holds 1.31 electrons, and the two across it 1.31 each on average. These counts move charge from anions to cations, so they compare only between sites with like neighbours, and to about 0.03 electron. In our tests an imbalance of under 0.2 electron followed the gradient poorly.", "At La1, La2 and S, a coarser mesh of k-points may change the gradient by up to a quarter, or by 0.04 × 10²¹ V/m² where it is small."]}, "run_times": {"this_property": ["r²SCAN+rVV10 single point with electric field gradients, 2 runs (4 atoms): 9 s (3,528 k-points) and 10 s (8,788 k-points) on 16 vCPUs (AMD EPYC).", "r²SCAN+rVV10 single point (4 atoms, 1,936 k-points): 18 s on 4 vCPUs (AMD EPYC).", "Together these used 6.3 vCPU-minutes."]}}